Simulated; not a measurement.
{"formula": "ScN", "space_group": "Fm-3m", "property": "the formation energy and the cohesive energy", "method": {"name": "the RPA on formation and cohesion, starting from the crystal as relaxed in r²SCAN", "program": "VASP 6.6.1", "as_run": ["VASP calculated the energy by the RPA, with exact exchange, on r²SCAN's orbitals, for the structure that r²SCAN relaxed, and moved no atom."], "by_quantity": ["formation energy, cohesive energy: RPA"], "in_general": "Exact exchange plus correlation in the random-phase approximation (RPA), on r²SCAN's orbitals, for the relaxed crystal, its elements and most free atoms, without vibrations. It takes metals and magnets. In our tests it missed 41 measured formation enthalpies by 0.05 eV per atom on average, and r²SCAN by 0.07. Twelve light insulators' cohesive energies were 0.1 to 0.4 eV per atom below the measurements in Goldzak et al. (2022). VASP gives the exchange and correlation energies. In a second check, our DFT code repeats them for the crystal and most elements, but no free atom. Our own scripts combine and extrapolate runs with several cutoffs, k-meshes, boxes and frozen cores.", "caveats": ["The error is judged from the changes with the k-mesh and from tests against a second program. The cohesive energy's error also has an allowance for the free atoms, which is largest, and partly a guess, for an open d shell. Both errors leave out the RPA's own error.", "The RPA's orbitals, r²SCAN's and not PBEsol's, were chosen here partly because they matched measured energies and volumes slightly better, in tests that may have included this crystal."]}, "notes": ["VASP calculated the energy by the RPA, with exact exchange, on r²SCAN's orbitals, for the structure that r²SCAN relaxed, and moved no atom.", "The error is judged from the changes with the k-mesh and from tests against a second program. The cohesive energy's error also has an allowance for the free atoms, which is largest, and partly a guess, for an open d shell. Both errors leave out the RPA's own error. Between two forms of one formula the elements cancel, which usually leaves an error of 0.01 to 0.025 eV per atom. The calculations went as far as 216 k-points for ScN."], "caution": "Some of these results are doubtful; see the notes after them.", "structure": {"cell": {"a": 4.498}, "sites": [["Sc", "4a", 0, 0, 0], ["N", "4b", 0.5, 0.5, 0.5]], "relaxed_in": "r²SCAN", "starting_structure": "a measured one from the Crystallography Open Database"}, "values": {"formation_energy_by_the_RPA_in_eV_per_atom": -2.1, "cohesive_energy_by_the_RPA_in_eV_per_atom": 6.45}, "notes_on_the_results": {"notes": ["Formation energy by the RPA: −2.10 ± 0.03 eV per atom, from hcp Sc (space group P6_3/mmc) and N₂ molecules, whose energies were found beforehand. Solid Sc is as r²SCAN+rVV10 relaxed it.", "r²SCAN itself gives a formation energy of −2.180 eV per atom. From the RPA's forms of the elements, without the false moments that it gives metallic Sc, it would give about −2.20. In our tests on six d metals' nitrides with a sound measurement, the RPA came within 0.03 eV per atom for TiN and Mo₂N and bound the others 0.05 to 0.20 too weakly, and r²SCAN missed by 0.01 to 0.19, on either side. In a wider test, of 13, the RPA on r²SCAN's orbitals missed by up to 0.39, and r²SCAN by up to 0.26.", "Cohesive energy by the RPA: 6.45 ± 0.14 eV per atom, from free atoms, without zero-point motion. For comparison, it gives 3.9 ± 0.3 for hcp Sc and 4.77 for N₂ molecules, in eV per atom.", "r²SCAN itself gives a cohesive energy of 6.59 eV per atom. On the same structure as the RPA, exact exchange alone gives 3.7 eV per atom."], "on_the_method": {"caveats": ["In our tests on six d metals' nitrides with a sound measurement, the RPA came within 0.03 eV per atom for TiN and Mo₂N and bound the others 0.05 to 0.20 too weakly, and r²SCAN missed by 0.01 to 0.19, on either side. In a wider test, of 13, the RPA on r²SCAN's orbitals missed by up to 0.39, and r²SCAN by up to 0.26."], "uncertainty_of_the_calculation": {"formation energy": "0.03 eV per atom", "cohesive energy": "0.14 eV per atom"}}}, "run_times": {"this_calculation": ["Choice of k-meshes: 1 s on 4 vCPUs (Intel Xeon).", "VASP, r²SCAN ground state (2 atoms, 18×18×18 k-mesh): 35 s on 16 vCPUs (AMD EPYC).", "VASP, RPA@r²SCAN total energy with its ground state (2 atoms, 32 k-points, 540 eV cutoff, all bands, 360 eV response cutoff): 74 s on 16 vCPUs (Intel Xeon).", "VASP, RPA@r²SCAN total energy at reduced cutoffs with its ground state, 3 runs (2 atoms, 400 eV cutoff, bands to 220 eV, 150 eV response cutoff): from 30 s (32 k-points) to 69 s (6×6×6 k-mesh) on 16 vCPUs (AMD EPYC), summing to 2.3 min.", "Together these used 66 vCPU-minutes."]}}